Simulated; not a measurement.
{"formula": "La2CoPdN", "space_group": "P4/mmm", "property": "relaxed structure and formation energy", "method": {"name": "r²SCAN", "program": "dft", "known_error": "On magnetic metals in our tests, it missed measured formation enthalpies by 0.08 eV per atom and volumes by 2% on average. Its competing phases and elements may have used any of our builds. Put on one zero, their energies agreed within 0.13 meV per atom in nine of ten, but about one magnetic run in fifty ended in another state."}, "notes": ["A learned potential took the relaxation's first steps, and DFT finished it. No distortion of lower symmetry was looked for, except any that an order of spins or orbitals brings, so the crystal may be unstable against one.", "The hull is built from a list of measured and predicted phases of these elements, in the same method. Most of those were relaxed by a learned potential and then loosely by DFT, which in a few left the potential's cell as it was.", "In our tests the cohesive energies of 22 transition metals missed by 0.4 eV per atom on average, and a compound carries its elements' errors in proportion.", "The states at the Fermi level are averaged over about 0.1 eV.", "Our list of phases has no other structure of this formula, so none was compared.", "r²SCAN can give a metal moments that are too large, or that the real one lacks, and can choose the wrong order.", "r²SCAN puts the magnetic metals Cr, Fe and Co too low in energy beside many of their compounds, so this crystal's energy above the hull may be too high."], "structure": {"cell": {"a": 5.211, "c": 3.652}, "sites": [["La", "2e", 0, 0.5, 0.5], ["Co", "1a", 0, 0, 0], ["Pd", "1c", 0.5, 0.5, 0], ["N", "1b", 0, 0, 0.5]], "relaxed_in": "r²SCAN", "before_relaxation": {"source": "a calculated one from the Alexandria database", "space_group": "P4/mmm", "cell": {"a": 5.25, "c": 3.596}, "sites": [["La", "2e", 0, 0.5, 0.5], ["Co", "1a", 0, 0, 0], ["Pd", "1c", 0.5, 0.5, 0], ["N", "1b", 0, 0, 0.5]]}}, "values": {"formation_energy_eV_per_atom": -0.844, "energy_above_hull_meV_per_atom": 106, "cohesive_energy_eV_per_atom": 5.14, "band_gap_eV": 0.0, "states_at_fermi_level_per_eV_per_atom": 0.35, "unenhanced_sommerfeld_coefficient_mJ_per_K2_per_mol_of_atoms": 0.82, "density_g_per_cm3": 7.66, "volume_Å3_per_atom": 19.83, "magnetic_order": "antiferromagnetic", "kind_of_order_is_decided_in_this_method": true, "net_moment_μB_per_formula_unit": 0.0, "dimensions_of_bonding": 3, "is_polar": false, "nearest_neighbours_Å": {"Co–N": 1.83, "La–N": 2.61, "La–Pd": 3.18}, "neighbours": {"La": "2 N at 2.61 Å (180° apart), 4 Co at 3.18 Å, 4 Pd at 3.18 Å and 6 La (2 at 3.65 and 4 at 3.68 Å)", "Co": "2 N at 1.83 Å (180° apart) and 8 La at 3.18 Å", "Pd": "8 La at 3.18 Å and 2 Pd at 3.65 Å", "N": "2 Co at 1.83 Å (180° apart) and 4 La at 2.61 Å [NCo₂La₄ octahedron]"}, "shortest_distances_of_other_pairs_Å": {"Co–Co": 3.65, "Co–Pd": 3.68}, "lowest_mixture_of_other_formulas": [{"formula": "LaN", "space_group": "I4mm", "share_of_atoms": 0.4, "formation_energy_eV_per_atom": -1.531, "structure_is_from": "our own calculations"}, {"formula": "LaPd", "space_group": "Cmcm", "share_of_atoms": 0.4, "formation_energy_eV_per_atom": -0.844, "structure_is_from": "the Materials Project"}, {"formula": "Co", "share_of_atoms": 0.2}], "energy_above_that_mixture_meV_per_atom": 106}, "notes_on_the_results": {"notes": ["The formation energy is relative to double hcp La, ferromagnetic fcc Co (lower in r²SCAN than its usual form), fcc Pd (ferromagnetic in r²SCAN, unlike the real metal; the moments lower that metal by about 10 meV per Pd atom) and N₂ molecules.", "The LaN in the mixture lies 12 meV per atom below a measured form, which is in space group Fm-3m (COD 1537959)."]}, "run_times": {"relaxation_and_ground_state": ["The learned potential PET-OMat, first guess at the structure, which DFT may not use (5 atoms): 11 s on 4 vCPUs (AMD EPYC).", "r²SCAN single point, 10 runs: from 7 s (5 atoms, 432 k-points, light settings) to 24 s (10 atoms, 216 k-points, spin-polarised, light settings) on 4 vCPUs (AMD EPYC), summing to 2.5 min.", "r²SCAN single point, 5 runs (spin-polarised): from 16 s (10 atoms, 8×8×8 k-mesh) to 54 s (20 atoms, 256 k-points) on 16 vCPUs (AMD EPYC), summing to 2.4 min.", "r²SCAN relaxation, 2 runs (5 atoms): 16 s (350 k-points, 5 steps) and 27 s (384 k-points, spin-polarised, 8 steps) on 4 vCPUs (AMD EPYC).", "r²SCAN relaxation, 4 runs (spin-polarised): from 14 s (10 atoms, 192 k-points, 4 steps) to 45 s (20 atoms, 120 k-points, 5 steps) on 16 vCPUs (AMD EPYC), summing to 1.8 min.", "r²SCAN single point with band energies (10 atoms, 512 k-points, bands at 225 k-points, spin-polarised): 40 s on 16 vCPUs (AMD EPYC).", "Together these used 91 vCPU-minutes."]}}